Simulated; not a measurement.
{"formula": "BaNi4P2", "space_group": "R-3m", "property": "orbital make-up of the electronic states", "method": {"name": "r²SCAN, with Löwdin's projections of the states", "program": "our DFT code", "known_error": "In our tests on 61 crystals, our DFT code and VASP agreed within 0.05 eV on a centre and 1 point on a share nine times in ten, but another choice of orbitals often changes a share by 10 to 60% of itself, and typically moves a centre by 0.1 eV, or by 0.3 for an early metal's d and 0.7 for a metal's p."}, "notes": ["Our DFT code projects the states on free atoms' orbitals, made orthogonal by Löwdin's method, and our own script averages over energy, so counts and shares are approximate.", "A shell's centre is the mean energy of the middle 80% of its filled states, over all its element's atoms, and its marks are the means around their 10% and 90% points. Its count includes its share of the bonds, so a formally empty shell has one too.", "Energies are from the Fermi level, and states are counted down to −12 eV, or −17 for Ba 5p and P 3p. A shell may have gaps between its marks, so its centre is a mean and needn't be a level. Weight in a distant band can pull a mark far out, and the centre too.", "Densities of states are of both spins, and are converged to about 5%, except beside narrow peaks and in dips. Those at the Fermi level are averaged over about 0.1 eV, so beside a steep edge they take in its tail.", "The rest of the states lies in shells that aren't named, such as most elements' outer s, or in no orbital, as between the atoms. Most metals' empty p shells aren't projected on, so their neighbours' counts and shares take in part of that weight.", "The empty d shell of Ba is projected on for the shares, and not for the counts.", "The d shell of Ba is wide enough to take in part of the neighbours' states, so its weight at the Fermi level can be too high.", "These states are calculated without spin–orbit coupling, which would split Ba 5p."], "structure": {"cell": {"a": 3.898, "c": 24.284}, "sites": [["Ba", "3a", 0, 0, 0], ["Ni", "6c", 0, 0, 0.1447], ["Ni", "6c", 0, 0, 0.444], ["P", "6c", 0, 0, 0.2357]], "relaxed_in": "r²SCAN", "starting_structure": "a calculated one from the Alexandria database"}, "values": {"filled_shells": {"Ba 5p": {"electrons_per_atom": 6.0, "centre_eV": -13.68, "lower_mark_eV": -14.3, "upper_mark_eV": -12.2}, "Ni 3d": {"electrons_per_atom": 8.9, "centre_eV": -2.12, "lower_mark_eV": -4.2, "upper_mark_eV": -0.8}, "P 3p": {"electrons_per_atom": 4.1, "centre_eV": -4.57, "lower_mark_eV": -6.7, "upper_mark_eV": -1.2}}, "states_at_the_fermi_level_per_eV_per_atom": 0.87, "mean_states_per_eV_per_atom_in_ranges_from_the_fermi_level": {"−1.5 to 0 eV": 1.39, "−0.3 to 0 eV": 0.87, "0 to 0.3 eV": 0.64, "0 to 1.5 eV": 0.49}, "shares_at_the_fermi_level_percent": {"Ni 3d": 62, "P 3p": 19, "Ba 5d": 11, "the rest": 9}, "states_at_the_fermi_level_per_eV_per_atom_of_its_element": {"Ba 5d": 0.67, "Ni 3d": 0.94, "P 3p": 0.57}}, "ground_state": {"method": "r²SCAN", "program": "our DFT code", "energy_above_hull_meV_per_atom": 101, "magnetic_order": "none"}, "notes_on_the_results": {"notes": ["Within 1.5 eV of the Fermi level the density of states, per eV and atom and averaged over about 0.1 eV, is highest (2.96) at −1.15 eV. It stays above half of that from −1.93 to −0.98 eV, which reaches beyond those 1.5 eV. Within 1.5 eV of the Fermi level it is lowest (0.33) at the upper end of that range."]}, "run_times": {"this_property": ["Our DFT code, r²SCAN single point with density of states, 2 runs (7 atoms, 11×11×11 k-mesh, 20×20×20 k-mesh for the density of states): 31 to 44 s each on 16 vCPUs (Intel Xeon).", "Of these, the runs added for the analysis of the shells (methods run: r²SCAN) used 8.3 vCPU-minutes.", "Of these, the runs added for the analysis of the Fermi level (methods run: r²SCAN) used 12 vCPU-minutes.", "A calculation may also rest on runs that weren't added for it."]}}